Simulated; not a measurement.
{"formula": "Ag2Cr3TaS8", "space_group": "R-3m", "property": "magnetic ground state among collinear orders", "method": {"name": "r²SCAN", "program": "dft", "known_error": "On insulators without a U in our tests, it told rightly whether a magnet has a net moment or is an antiferromagnet in 124 of 135, missed measured ordered moments by 0.4 μB on average, and gave an order to 9 of 22 that really have none. Its competing phases and elements may have used one too. Put on one zero, their energies agreed within 0.13 meV per atom in nine of ten, but about one magnetic run in fifty ended in another state."}, "notes": ["The moments are spins alone, and a site's is that within a sphere whose radius is about 0.4 of its atom's shortest bond.", "A label such as S1 counts that element's sites, in the structure's order.", "The values with spin–orbit coupling rest on a further run, with no atom moved and the spins started along c. All the others leave it out."], "caution": "Some of these results are doubtful; see the notes after them.", "structure": {"cell": {"a": 7.308, "c": 17.527}, "sites": [["Ag", "6c", 0, 0, 0.3724], ["Cr", "9d", 0.5, 0, 0.5], ["Ta", "3a", 0, 0, 0], ["S", "6c", 0, 0, 0.2337], ["S", "18h", 0.151, 0.849, 0.088]], "relaxed_in": "r²SCAN", "starting_structure": "a calculated one from the Materials Project"}, "values": {"magnetic_order": "antiferromagnetic", "kind_of_order_is_decided_in_this_method": true, "net_moment_μB_per_formula_unit": 0.0, "site_moments_μB": {"Cr": [2.79, -2.79], "S1": [0.07, -0.07], "S2": [0.05, -0.05]}, "with_spin_orbit": {"sizes_of_spin_moments_μB": {"Cr": 2.79}}, "without_it_on_the_same_k_points": {"sizes_of_spin_moments_μB": {"Cr": 2.79}}, "list_of_orders": [{"order": "the ground state's order (spins opposed in none of the Cr–Cr pairs at 3.65 Å, all at 6.21 Å and none at 6.33 Å)", "energy_meV_per_magnetic_atom": -3.1}, {"order": "parallel spins", "energy_meV_per_magnetic_atom": 0}, {"order": "spins opposed in 1/3 of the Cr–Cr pairs at 3.65 Å, 1/3 at 6.21 Å and 2/3 at 6.33 Å", "energy_meV_per_magnetic_atom": 11.5}, {"order": "spins opposed in 2/3 of the Cr–Cr pairs at 3.65 Å, 1/3 at 6.21 Å and 1/3 at 6.33 Å", "energy_meV_per_magnetic_atom": 27}]}, "ground_state": {"method": "r²SCAN", "program": "dft", "energy_above_hull_meV_per_atom": 3}, "notes_on_the_results": {"notes": ["By their coarse meshes of k-points, the list's energies can be several meV off.", "Spins are parallel out to 3.65 Å, and opposed in all of the Cr–Cr pairs at 6.21 Å and in none at 6.33 Å. The spins form alternating (001) layers, 5.8 Å apart.", "This is the lowest state found from eight collinear starts. The list's distances and energies, per Cr, are from rougher runs with fewer k-points, on the structure relaxed from parallel spins. With the full k-points, and relaxed only where that promised a gain, this state lies 3.1 meV per Cr below parallel spins. Relaxing this order promised next to no gain, so its structure is the one to which the parallel start relaxed. The list leaves out further states, from +28 up.", "The ground state's band edges weren't searched for again with spin–orbit coupling, so its gap with that may be too wide.", "Calculated moments can open a gap as narrow as this crystal's in one that is really a metal, as r²SCAN's do in TaSe₂, though a real gap may also be wider."]}}